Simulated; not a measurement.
{"formula": "BaAgInSn2", "space_group": "I4mm", "property": "optical response and colour of a metal", "method": {"name": "r²SCAN", "program": "dft", "known_error": "In our tests on 21 metals, its reflectance near 633 nm missed the measured one by 4 percentage points in the median, but by 19 to 28 in copper, TiN and AuAl₂, and in an earlier test by 38 in VN."}, "notes": ["The spectrum is that of independent particles, without local fields or spin–orbit coupling. The free electrons' damping isn't calculated, but taken as 0.1 eV. The transitions between bands are smeared by 0.1 eV, and their lifetimes, which would smooth peaks and dips, are left out.", "A reflectance is a flat surface's at normal incidence, and the colour is that of its mirror reflection in daylight. They and ε are means over polarisations. The film is free-standing and has that mean ε, and the sunlight is AM1.5G. The sphere is far smaller than the wavelength, and a value for a range is a mean over photon energy. The dip is the lowest clear local minimum from 390 to 750 nm, and its place is only rough.", "r²SCAN puts the filled d bands of Ag too high, so any transitions from them begin too low, in a true metal by some tenths of an eV.", "The lowest plasmon is taken as the first energy at which ε₁ rises through zero with an ε₂ under 2, or under 5 if that zero is sharp. The strongest peak of energy loss can lie far higher. Over 8 eV ε₁ often grazes zero, so the plasmon can be many eV wide, and another zero could have counted. Its energy hasn't been tested against measurement."], "structure": {"cell": {"a": 4.949, "c": 11.728}, "sites": [["Ba", "2a", 0, 0, 0], ["Ag", "2a", 0, 0, 0.3735], ["In", "2a", 0, 0, 0.6064], ["Sn", "4b", 0, 0.5, 0.2547]], "relaxed_in": "r²SCAN", "starting_structure": "a calculated one from the Open Quantum Materials Database"}, "values": {"unscreened_plasma_energy_of_free_electrons_eV": 5.41, "least_unscreened_plasma_energy_over_polarisations_eV": 3.55, "polarisation_of_plasmon_and_onset": "across c", "lowest_plasmon_eV": 10.83, "interband_onset_eV": null, "reflectance_percent": {"450 nm": 53, "550 nm": 54, "633 nm": 55, "650 nm": 56}, "permittivity_at_633_nm": {"ε1": -1.4, "ε2": 16}, "dip_in_reflectance": {"wavelength_nm": 480, "reflectance_percent": 52}, "interband_ε2": {"0.5 eV": 26, "0.75 eV": 39, "1 eV": 24, "1.25 eV": 17, "1.5 eV": 13, "2 eV": 16, "3 eV": 13, "5 eV": 4.9}, "plasmonic_quality_−ε1/ε2_at_633_nm": 0.08, "colour_CIELAB": {"L*": 79, "a*": 1, "b*": 1, "C*": 1}, "sunlight_absorbed_by_an_opaque_piece_percent": 38, "daylight_through_a_10_nm_film_percent": 27, "width_of_hyperbolic_range_eV": 0.0, "absorption_of_a_small_sphere_in_water_um2_per_um3": {"400 to 700 nm": 17, "700 to 1350 nm": 5.2}, "mean_interband_ε2_from_800_to_2500_nm": 24}, "ground_state": {"method": "r²SCAN", "program": "dft", "energy_above_hull_meV_per_atom": 6, "magnetic_order": "none"}, "notes_on_the_results": {"notes": ["The free electrons' plasma energy is 5.41 eV (6.1 across c and 3.5 along c). The plasmon is given for light polarised across c, where the crystal conducts best. With the transitions between bands, the lowest plasmon lies at 10.83 eV, where that polarisation's ε₁ rises through zero and ε₂, with the free electrons' part, is 0.51.", "Up to 8 eV, the mean ε₂ of the transitions between bands has a local peak of 16 at 2.0 eV. For light polarised across c, the ε₂ of the transitions between bands is already over 1 at 0.3 eV, the lowest energy that is looked at, so no onset is given. A clear window, in which it stays under 1 just above the plasmon, is looked for only where the plasmon lies under 5 eV.", "At 633 nm, by axis, ε is −6.0 + 15i across c and 7.8 + 20i along c. Depending on the polarisation, it reflects 58% across c and 49% along c, a contrast of 9 points.", "The absorption of a small sphere of it in water has no strong, clear peak between 0.5 and 5 eV, but rises to 119 μm² per μm³ by 5 eV. The sphere's plasmon needs ε₁ near −3.5 and a small ε₂.", "From 0.78 eV to 3.09 eV, ε₁ is negative for one polarisation and positive for another. But to count as hyperbolic it has to be larger in size than ε₂ in both, and no such range is 0.05 eV wide. Within that stretch it comes nearest at 1.44 eV, where ε is −18 + 13i across c and 13 + 14i along c."]}, "run_times": {"this_property": ["r²SCAN single point with independent-particle optics (5 atoms, 400 k-points, 45 empty bands, k·p interpolation between the k-points): 11 min on 4 vCPUs (AMD EPYC)."]}}